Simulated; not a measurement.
{"material": "amorphous Hf₀.₆Zr₀.₄O₂ on Ge", "family": "amorphous insulators on silicon, germanium and other cubic channels", "design": {"channel": "Ge", "host": "Hf", "guest": "Zr", "share": 0.4, "nitrogen": 0}, "what": "one cell of amorphous Hf₀.₆Zr₀.₄O₂", "formula": "Hf20Zr13O66", "method": "Quenched from the melt with the learned potential PET-MAD, which also gave the vibrations, and relaxed with its cell in r²SCAN (our DFT code). The gap with vibrations is from one snapshot, so its difference from the gap at rest is noisy. A gap is at Γ. It passes over one filled level for every 20 anions, and up to as many empty ones that are spread over fewer than ten atoms. The optical permittivity is from r²SCAN in VASP.", "check_against_measurements": {"summary": "This method failed its check, against internal photoemission from one group on 12 channels and photoemission from seven groups on silicon. Between channels, a change in the insulator's conduction edge over the channel's valence edge was 0.68 eV off (root mean square), where 0.5 was allowed and predicting no change gives 0.70. A change of insulator was 0.69 eV off for electrons, against 0.64, and 0.87 for holes, against 0.92. Without silica, both were about twice as far off as predicting no change. Against internal photoemission, the conduction edges of insulators other than silica lay 0.5 eV too low on silicon, on average, and 0.5 eV too high on germanium. Barriers for holes were 0.7 eV too high on average, and Al₂O₃'s and HfO₂'s on silicon 0.9 to 2.3 eV too high. Nine of the alloy channels weren't compared, SiGe among them. The channel's gap, which the barrier for electrons subtracts, is unchecked, as are the density, the permittivity and the bonds.", "properties": {}}, "caveats": ["By our own rule, a cell is partly crystallised if its cations' strongest Bragg peak is over half a perfect crystal's. Glassy ones have 0.15 to 0.4 of it, and some lie between.", "The hybrid's gaps of these glasses can miss those of real films by about 2 eV either way. Silica's is 9.9 eV against a measured 8.9 (Afanas'ev and Stesmans, 2000)."], "quench_ps": 13.8, "partly_crystallised": false, "density_g_cm3": 7.481, "optical_permittivity_zz": 4.237, "gap_ev": {"r2scan": 4.429, "hse06": 5.525, "dielectric_dependent_pbe0": 6.158, "dielectric_dependent_pbe0_with_vibrations": 5.908}, "cations": {"Hf": {"anions_around": 6.25, "median_bond_angstrom": 2.094}, "Zr": {"anions_around": 6.538, "median_bond_angstrom": 2.115}}, "largest_force_left_ev_angstrom": 0.045, "structure_from_learned_potential": {"lattice_angstrom": [[10.911, 0.0, 0.0], [0.0, 10.911, 0.0], [0.0, 0.0, 10.911]], "sites_fractional": [["O", 0.3499, 0.8684, 0.168], ["Zr", 0.4086, 0.0135, 0.0636], ["O", 0.3848, 0.6813, 0.3738], ["O", 0.5078, 0.4469, 0.0053], ["Hf", 0.355, 0.4986, 0.4085], ["Zr", 0.6356, 0.3036, 0.3913], ["O", 0.7485, 0.3587, 0.5438], ["Zr", 0.4894, 0.7853, 0.266], ["O", 0.7181, 0.125, 0.3853], ["O", 0.5798, 0.9562, 0.1584], ["Hf", 0.3484, 0.2629, 0.2233], ["O", 0.4606, 0.1149, 0.843], ["O", 0.2595, 0.0392, 0.9429], ["O", 0.9264, 0.6722, 0.2544], ["O", 0.9115, 0.665, 0.8624], ["Hf", 0.0176, 0.7602, 0.1136], ["Hf", 0.7544, 0.9758, 0.088], ["Hf", 0.8951, 0.0894, 0.3447], ["O", 0.9644, 0.2571, 0.3349], ["Hf", 0.9478, 0.5047, 0.9515], ["O", 0.2025, 0.099, 0.6025], ["O", 0.3449, 0.9378, 0.7111], ["O", 0.2634, 0.3205, 0.3829], ["Hf", 0.7923, 0.769, 0.3339], ["O", 0.1797, 0.5329, 0.3398], ["O", 0.6768, 0.3652, 0.2178], ["O", 0.0378, 0.913, 0.7207], ["O", 0.2853, 0.0881, 0.202], ["O", 0.84, 0.8085, 0.0527], ["O", 0.0711, 0.5827, 0.0723], ["O", 0.8221, 0.1396, 0.1488], ["O", 0.833, 0.9333, 0.2549], ["Hf", 0.2598, 0.5403, 0.1275], ["O", 0.4903, 0.6866, 0.5785], ["O", 0.9594, 0.5061, 0.4322], ["O", 0.0998, 0.149, 0.8241], ["O", 0.4519, 0.2012, 0.0726], ["O", 0.7663, 0.6621, 0.4839], ["O", 0.2315, 0.6884, 0.7137], ["Zr", 0.0828, 0.9798, 0.5421], ["Hf", 0.6063, 0.5279, 0.1336], ["Hf", 0.5559, 0.0395, 0.4384], ["Hf", 0.2782, 0.1217, 0.7703], ["O", 0.6478, 0.6764, 0.2451], ["O", 0.1901, 0.831, 0.4817], ["O", 0.5325, 0.4445, 0.4609], ["Zr", 0.0808, 0.3649, 0.4186], ["O", 0.8981, 0.016, 0.9171], ["Hf", 0.7467, 0.7588, 0.8881], ["Zr", 0.6918, 0.2423, 0.6885], ["O", 0.3364, 0.4819, 0.5955], ["O", 0.9099, 0.0488, 0.5401], ["O", 0.6943, 0.5892, 0.6806], ["O", 0.5719, 0.1827, 0.5561], ["O", 0.3171, 0.3091, 0.8117], ["O", 0.6331, 0.6557, 0.9879], ["O", 0.7889, 0.486, 0.0514], ["Zr", 0.0495, 0.6765, 0.4075], ["Hf", 0.216, 0.9312, 0.2835], ["O", 0.9998, 0.6455, 0.6119], ["O", 0.0967, 0.4724, 0.8327], ["O", 0.8733, 0.4386, 0.7648], ["Hf", 0.6595, 0.7642, 0.5968], ["O", 0.8704, 0.1983, 0.7264], ["O", 0.2878, 0.5892, 0.9535], ["O", 0.4359, 0.8706, 0.9392], ["O", 0.9466, 0.8226, 0.4405], ["Hf", 0.0618, 0.7341, 0.7604], ["Zr", 0.2701, 0.5044, 0.7717], ["O", 0.4227, 0.4498, 0.24], ["O", 0.0625, 0.3479, 0.5997], ["O", 0.1448, 0.7586, 0.2518], ["O", 0.7942, 0.8357, 0.7115], ["O", 0.6862, 0.059, 0.7267], ["Zr", 0.8561, 0.5198, 0.5958], ["O", 0.5409, 0.9233, 0.5964], ["Hf", 0.4873, 0.2957, 0.9126], ["O", 0.5614, 0.3573, 0.7444], ["Zr", 0.4554, 0.6858, 0.9343], ["O", 0.6344, 0.8589, 0.4047], ["O", 0.0923, 0.8079, 0.938], ["O", 0.492, 0.1918, 0.3346], ["O", 0.0768, 0.9475, 0.1298], ["O", 0.4456, 0.562, 0.7928], ["Zr", 0.3617, 0.8231, 0.5672], ["Hf", 0.5329, 0.5077, 0.6402], ["Zr", 0.5346, 0.9536, 0.7882], ["Hf", 0.0116, 0.3052, 0.77], ["O", 0.0815, 0.034, 0.3639], ["Hf", 0.8635, 0.0114, 0.7339], ["O", 0.6741, 0.2469, 0.9254], ["O", 0.5801, 0.7678, 0.7845], ["O", 0.6744, 0.9278, 0.9268], ["O", 0.237, 0.3675, 0.1139], ["O", 0.4398, 0.6519, 0.1263], ["Hf", 0.7837, 0.2948, 0.0581], ["O", 0.9433, 0.3181, 0.9661], ["Zr", 0.0806, 0.992, 0.9529], ["O", 0.3938, 0.9334, 0.4002]]}, "structure_after_r2scan": {"lattice_angstrom": [[10.872, -0.248, -0.246], [-0.248, 10.905, 0.089], [-0.246, 0.089, 10.892]], "sites_fractional": [["O", 0.3435, 0.8693, 0.1655], ["Zr", 0.4094, 0.0118, 0.0609], ["O", 0.3841, 0.6761, 0.3514], ["O", 0.4959, 0.4464, 0.0055], ["Hf", 0.3596, 0.4977, 0.3999], ["Zr", 0.6351, 0.3073, 0.394], ["O", 0.7487, 0.3705, 0.5454], ["Zr", 0.4885, 0.7856, 0.2547], ["O", 0.7177, 0.1298, 0.3775], ["O", 0.5833, 0.9583, 0.1482], ["Hf", 0.3427, 0.2617, 0.2156], ["O", 0.4595, 0.1172, 0.8401], ["O", 0.2591, 0.0298, 0.9354], ["O", 0.9204, 0.6671, 0.2624], ["O", 0.9076, 0.6646, 0.8561], ["Hf", 0.0176, 0.7546, 0.1218], ["Hf", 0.7632, 0.9729, 0.0823], ["Hf", 0.8944, 0.0933, 0.3453], ["O", 0.972, 0.2596, 0.3598], ["Hf", 0.9452, 0.5092, 0.9526], ["O", 0.1875, 0.0981, 0.602], ["O", 0.3466, 0.9442, 0.7047], ["O", 0.2584, 0.3231, 0.3701], ["Hf", 0.7917, 0.7674, 0.3364], ["O", 0.175, 0.5346, 0.3832], ["O", 0.6783, 0.3683, 0.2172], ["O", 0.0413, 0.9064, 0.7331], ["O", 0.2814, 0.0868, 0.196], ["O", 0.8424, 0.8045, 0.0487], ["O", 0.076, 0.58, 0.0791], ["O", 0.8325, 0.1398, 0.1512], ["O", 0.8328, 0.9307, 0.2549], ["Hf", 0.2685, 0.5347, 0.1033], ["O", 0.484, 0.6828, 0.5678], ["O", 0.9585, 0.4982, 0.4574], ["O", 0.0971, 0.1482, 0.8291], ["O", 0.4484, 0.2018, 0.0704], ["O", 0.7569, 0.6613, 0.4871], ["O", 0.2446, 0.6927, 0.706], ["Zr", 0.0724, 0.9635, 0.5405], ["Hf", 0.6084, 0.5303, 0.1264], ["Hf", 0.5573, 0.0408, 0.4363], ["Hf", 0.2725, 0.1197, 0.7666], ["O", 0.6458, 0.6788, 0.2375], ["O", 0.1885, 0.8268, 0.4863], ["O", 0.5333, 0.4437, 0.4609], ["Zr", 0.0929, 0.3677, 0.4494], ["O", 0.899, 0.018, 0.9187], ["Hf", 0.7451, 0.7551, 0.8799], ["Zr", 0.7045, 0.2546, 0.6935], ["O", 0.339, 0.4718, 0.5861], ["O", 0.9048, 0.0375, 0.538], ["O", 0.6912, 0.6012, 0.6922], ["O", 0.5862, 0.1847, 0.5538], ["O", 0.3145, 0.3073, 0.8101], ["O", 0.629, 0.6515, 0.9762], ["O", 0.7897, 0.4908, 0.05], ["Zr", 0.0487, 0.6705, 0.4174], ["Hf", 0.2172, 0.9332, 0.2873], ["O", 0.0001, 0.6552, 0.6208], ["O", 0.0885, 0.4919, 0.833], ["O", 0.8617, 0.4254, 0.7649], ["Hf", 0.6518, 0.7691, 0.5905], ["O", 0.8855, 0.2025, 0.7056], ["O", 0.2834, 0.586, 0.9335], ["O", 0.4378, 0.873, 0.9354], ["O", 0.9466, 0.818, 0.4471], ["Hf", 0.0786, 0.7271, 0.7737], ["Zr", 0.2614, 0.489, 0.7516], ["O", 0.4202, 0.452, 0.2321], ["O", 0.1095, 0.3627, 0.6383], ["O", 0.1408, 0.7583, 0.2644], ["O", 0.7852, 0.8457, 0.709], ["O", 0.694, 0.0717, 0.7386], ["Zr", 0.8495, 0.5323, 0.6059], ["O", 0.5439, 0.9277, 0.5951], ["Hf", 0.4882, 0.2962, 0.9108], ["O", 0.5666, 0.3561, 0.7447], ["Zr", 0.4511, 0.6884, 0.9177], ["O", 0.6338, 0.8591, 0.4025], ["O", 0.0973, 0.7977, 0.9493], ["O", 0.4875, 0.1937, 0.3355], ["O", 0.0744, 0.9415, 0.1302], ["O", 0.4397, 0.5506, 0.7862], ["Zr", 0.3575, 0.8198, 0.5751], ["Hf", 0.5308, 0.5062, 0.6415], ["Zr", 0.5382, 0.9608, 0.7879], ["Hf", 0.0151, 0.3071, 0.7883], ["O", 0.0784, 0.0269, 0.3639], ["Hf", 0.8672, 0.0169, 0.7321], ["O", 0.6747, 0.2501, 0.9378], ["O", 0.5661, 0.7716, 0.7756], ["O", 0.6763, 0.9205, 0.9235], ["O", 0.236, 0.3615, 0.0952], ["O", 0.4387, 0.6563, 0.1093], ["Hf", 0.7857, 0.299, 0.0716], ["O", 0.944, 0.3235, 0.9732], ["Zr", 0.0806, 0.9839, 0.9521], ["O", 0.3908, 0.9332, 0.3994]]}, "run_times": ["r²SCAN and HSE06 on the channel's crystal in our DFT code (8 atoms): 44 s on 16 vCPUs (Intel Xeon).", "melt, quench and vibrations of the glass with PET-MAD, 6 runs (99 atoms): 1,323 to 3,395 s each on 4 vCPUs (AMD EPYC, Intel Xeon).", "r²SCAN relaxation of the glass in our DFT code, 6 runs (99 atoms): 97 to 280 s each on 16 vCPUs (AMD EPYC, Intel Xeon).", "levels of the glass in our DFT code, once with HSE06 and twice with dielectric-dependent PBE0, 6 runs (99 atoms): 339 to 911 s each on 16 vCPUs (AMD EPYC, Intel Xeon).", "melt and quench of the insulator on the channel with PET-MAD, 10 runs (224 atoms): 1,032 to 2,137 s each on 16 vCPUs (AMD EPYC).", "r²SCAN relaxation of the stack in our DFT code, 10 runs (224 atoms): 216 to 838 s each on 16 vCPUs (AMD EPYC, Intel Xeon)."]}